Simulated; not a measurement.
{"formula": "CsHgBr2F", "space_group": "P2_1/m", "property": "band gap", "method": {"name": "HSE06, without phonons or spin–orbit coupling, but for the values that name the coupling", "program": "dft", "known_error": "In our tests on 150 semiconductors to which it gave 1 to 4 eV, HSE06 missed the measured gap by 0.3 eV on average, and was up to about 1 eV too narrow in ionic ones."}, "notes": ["The change that spin–orbit coupling makes to the gap is from HSE06 made self-consistent with it."], "caution": "The crystal's structure or ground state is in some doubt; see the notes after the results.", "values": {"band_gap_eV": 3.21, "gap_type": "direct", "valence_top_at": "Γ", "conduction_bottom_at": "Γ", "least_direct_gap_eV": 3.21, "band_gap_with_spin_orbit_eV": 3.16, "least_direct_gap_with_spin_orbit_eV": 3.16}, "structure": {"cell": {"a": 7.562, "b": 4.749, "c": 8.557, "beta": 103.81}, "sites": [["Cs", "2e", 0.1113, 0.25, 0.3225], ["Hg", "2e", 0.3911, 0.25, 0.7923], ["Br", "2e", 0.6141, 0.25, 0.3906], ["Br", "2e", 0.7143, 0.25, 0.9612], ["F", "2e", 0.1048, 0.25, 0.6988]], "relaxed_in": "r²SCAN+rVV10", "starting_structure": "a calculated one from the Alexandria database"}, "ground_state": {"method": "r²SCAN+rVV10", "program": "dft", "energy_above_hull_meV_per_atom": 10, "band_gap_eV": 2.43, "band_gap_with_spin_orbit_eV": 2.39, "magnetic_order": "none"}, "notes_on_the_results": {"notes": ["The remaining notes are on the crystal's structure and ground state.", "The crystal's relaxation moved far from the starting structure.", "The crystal's strongest bonds, judged by their lengths, formed layers before its relaxation, and now form a three-dimensional network."]}, "run_times": {"this_property": ["HSE06 single point with band energies (10 atoms, 45 k-points, bands at 9 k-points): 18 s on 16 vCPUs (AMD EPYC).", "HSE06 single point (10 atoms, 18 k-points): 11 s on 16 vCPUs (Intel Xeon).", "HSE06+SOC single point (10 atoms, 18 k-points): 54 s on 16 vCPUs (Intel Xeon).", "Together these used 22 vCPU-minutes."]}}